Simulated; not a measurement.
{"formula": "LiZnN", "space_group": "F-43m", "property": "relaxed structure and ground state", "method": {"name": "revPBE+D3", "program": "dft", "in_general": "The crystal is relaxed with density functional theory in a plane-wave PAW code, using revPBE+D3, with spin. That is revPBE, a GGA functional, with the D3(BJ) correction for dispersion forces. DFT starts from a learned potential's guess (PET-MAD or PET-OMat) where that lies near the starting structure, and from the starting structure too where the guess goes far. A few collinear magnetic orders are tried wherever a moment survives, and the relaxation keeps the starting symmetry unless such an order lowers it. All this is at 0 K, for perfectly ordered crystals, without zero-point energy, spin–orbit coupling or a Hubbard U."}, "structure": {"cell": {"a": 4.819}, "sites": [["Li", "4a", 0, 0, 0], ["Zn", "4b", 0.5, 0.5, 0.5], ["N", "4c", 0.25, 0.25, 0.25]], "relaxed_in": "revPBE+D3", "starting_structure": "a measured one from the Crystallography Open Database", "before_relaxation": {"space_group": "F-43m", "cell": {"a": 4.877}, "sites": [["Li", "4a", 0, 0, 0], ["Zn", "4b", 0.5, 0.5, 0.5], ["N", "4c", 0.25, 0.25, 0.25]]}}, "values": {"volume_Å3_per_atom": 9.33, "density_g_per_cm3": 5.12, "formation_energy_eV_per_atom": -0.38, "band_gap_eV": 0.83, "least_direct_gap_eV": 0.83, "magnetic_order": "none"}, "measured": ["Measured at an unlisted temperature: a = 4.877 Å (Juza and Hund, Naturwissenschaften 33, 121, 1946; COD 1528616). Cells that old were often given in kX units, and so may be 0.2% too short. The relaxed volume is 3.5% smaller."], "notes_on_the_results": {"notes": ["Relaxed LiZnN: space group F-43m, 3 atoms in the primitive cell, 9.33 Å³ per atom, 5.12 g/cm³", "Neighbours: Li has 4 N at 2.09 Å and 6 Zn at 2.41 Å [LiN₄ tetrahedron]. Zn has 4 N at 2.09 Å and 6 Li at 2.41 Å [ZnN₄ tetrahedron]. N has 4 Li at 2.09 Å and 4 Zn at 2.09 Å [NLi₄Zn₄ cube]. The shortest Li–Li distance is 3.41 Å and Zn–Zn 3.41 Å.", "Formation energy: −0.380 eV per atom, from bcc Li (space group Im-3m), hcp Zn (space group P6_3/mmc) and N₂ molecules.", "Magnetism: no moments survive from a start with parallel spins.", "Band gap (revPBE+D3): 0.83 eV, direct, at Γ."]}, "run_times": {"this_calculation": ["revPBE+D3 single point, 3 runs (3 atoms): from 3 s (7×7×7 k-mesh, spin-polarised) to 3 s (11×11×11 k-mesh) on 4 vCPUs (AMD EPYC), summing to 9 s.", "revPBE+D3 relaxation (3 atoms, 9×9×9 k-mesh, 6 steps): 4 s on 4 vCPUs (AMD EPYC).", "revPBE+D3 single point with band energies, 2 runs (3 atoms, 9×9×9 k-mesh): 3 s (bands at 2 k-points) and 10 s (bands at 145 k-points) on 4 vCPUs.", "s-dftd3, D3 dispersion energies at several volumes (3 atoms): 2 s on 4 vCPUs (Intel Xeon).", "Together these used 1.9 vCPU-minutes."]}}